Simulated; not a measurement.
{"formula": "(H3O)Nd(SO4)2", "space_group": "P2_1/c", "property": "band gap under pressure", "method": {"name": "r²SCAN+rVV10, from cells of slightly less and more volume with the shape and atoms relaxed, at 0 K", "program": "our DFT code", "known_error": "In our tests of r²SCAN on nine mostly stiff crystals without moments, the gap's dE/d ln V was on average 1.0 eV from the measured one and its dE/dP 7 meV per GPa, though a soft crystal's error per GPa can be many times that; none of those tests used our PAW files with 4f in the core."}, "notes": ["Its molecules, chains or layers are only weakly bound to one another, so the modulus, and any slope per GPa, is rough.", "With 4f held in the core, the band edges are those of the other electrons, and the real crystal may have a 4f level between them.", "The remaining notes are on the crystal's structure and ground state.", "The crystal lies 7 meV per atom above another structure of this formula, one from Alexandria in space group P2_1/c too but with its atoms arranged differently.", "A real form can lie above another if it is made at high pressure or temperature. DFT can also misrank two forms, as r²SCAN puts rutile above anatase, and hcp Co above bcc.", "Nd is calculated as trivalent, with its 4f electrons held in the core, so their moment and levels are left out. Its PAW file is pslibrary's, regenerated with an added f projector that was set by agreement with VASP.", "The gap in r²SCAN+rVV10 is usually too narrow, but the 4f levels that are left out, above all Pr's and Tb's, can really lie inside a wide gap, and make the real one narrower still."], "caution": "Some of these results are doubtful; see the notes after them.", "values": {"gap_slope_with_pressure_meV_per_GPa": 36.8, "gap_slope_with_log_volume_eV": -1.85, "least_direct_gap_slope_with_log_volume_eV": -2.03, "hydrostatic_bulk_modulus_GPa": 50.2}, "structure": {"cell": {"a": 8.597, "b": 6.967, "c": 10.619, "beta": 90.96}, "sites": [["Nd", "4e", 0.0586, 0.1688, 0.3456], ["H", "4e", 0.3525, 0.5304, 0.6601], ["H", "4e", 0.4105, 0.7443, 0.1297], ["H", "4e", 0.4667, 0.071, 0.8672], ["S", "4e", 0.1917, 0.6646, 0.3913], ["S", "4e", 0.2774, 0.3502, 0.0825], ["O", "4e", 0.1005, 0.5093, 0.323], ["O", "4e", 0.1326, 0.6781, 0.5199], ["O", "4e", 0.115, 0.0704, 0.5627], ["O", "4e", 0.1512, 0.6619, 0.8129], ["O", "4e", 0.2645, 0.1949, 0.1791], ["O", "4e", 0.3112, 0.2653, 0.9582], ["O", "4e", 0.3568, 0.6291, 0.392], ["O", "4e", 0.3836, 0, 0.6211], ["O", "4e", 0.4362, 0.628, 0.6662]], "relaxed_in": "r²SCAN+rVV10", "starting_structure": "a measured one from the Crystallography Open Database"}, "ground_state": {"method": "r²SCAN+rVV10", "program": "our DFT code", "energy_above_hull_meV_per_atom": 7, "band_gap_eV": 6.33, "magnetic_order_without_4f_moments": "none"}, "notes_on_the_results": {"notes": ["With 2% less and more volume (steps of 0.02 in ln V), and the shape and atoms relaxed, the pressure changes by +1.08 and −0.93 GPa, which is a bulk modulus of 50.2 GPa. Each 1% of volume changes a by 0.57%, b by 0.15% and c by 0.27%, and the angles too.", "The r²SCAN+rVV10 gap changes by +36 meV when squeezed and by −37 meV when stretched, so dE/d ln V is −1.85 eV and dE/dP is 36.8 meV per GPa.", "The least direct gap changes by +41 meV when squeezed and by −40 meV when stretched, so its dE/d ln V is −2.03 eV and its dE/dP is 40.4 meV per GPa.", "Its elastic constants didn't settle whether the structure is mechanically stable, and these results are for it with its symmetry kept.", "The remaining notes are on the crystal's structure and ground state.", "Its volume ends 7% smaller than in the measured structure from which it began. The calculation leaves out thermal and zero-point expansion.", "Started from a learned potential's guess instead, DFT relaxes the crystal into another form, with space group P2_1/c and 10.50 Å³ per atom, which is 12 meV per atom lower, and which the energy above the hull doesn't count."]}, "run_times": {"this_property": ["Our DFT code, r²SCAN+rVV10 relaxation in a fixed cell, 7 runs (60 atoms, 72 k-points): from 54 s (1 step) to 2.7 min (9 steps) on 16 vCPUs (Intel Xeon), summing to 14 min.", "Our DFT code, r²SCAN+rVV10 single point with band energies, 3 runs (60 atoms, 18 k-points, bands at 39 k-points): 34 to 46 s each on 16 vCPUs (Intel Xeon), summing to 1.9 min.", "Together these used 4.2 vCPU-hours."]}}